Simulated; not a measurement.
{"formula": "Ca2BiAlO6", "space_group": "P2_1/c", "property": "refractive index and optical absorption", "method": {"name": "r²SCAN by independent particles, moved to HSE06's gap, without excitons, local fields, phonons or spin–orbit coupling", "program": "dft", "known_error": "In our tests on 54 crystals with direct gaps over 1.2 eV, it missed the refractive index measured below the gap by 3% on average, while Abbe numbers were about a quarter too high, and absorption near the edge was often only half the measured."}, "notes": ["If p, d or f levels of Bi form a band edge, spin–orbit coupling mixes them, which can brighten a weak or forbidden transition, though not one that parity forbids, and can shrink the spread between polarisations.", "The onsets share the error of HSE06's gap. In our tests on 150 semiconductors to which it gave 1 to 4 eV, HSE06 missed the measured gap by 0.3 eV on average, and was up to about 1 eV too narrow in ionic ones.", "The remaining notes are on the crystal's structure and ground state.", "The gap in r²SCAN is typically 20 to 30% too narrow, by our tests."], "structure": {"cell": {"a": 5.437, "b": 5.564, "c": 9.443, "beta": 124.83}, "sites": [["Ca", "4e", 0.2639, 0.0507, 0.751], ["Bi", "2a", 0, 0, 0], ["Al", "2d", 0.5, 0, 0.5], ["O", "4e", 0.1679, 0.0305, 0.2618], ["O", "4e", 0.2614, 0.694, 0.048], ["O", "4e", 0.3599, 0.2152, 0.0502]], "relaxed_in": "r²SCAN", "starting_structure": "a calculated one from the Alexandria database"}, "values": {"refractive_index_at_long_wavelengths": 2.05, "electronic_permittivity": 4.19, "refractive_index_at_589_nm": 2.13, "refractive_index_at_589_nm_by_polarisation": {"at 7° from c": 2.12, "along b": 2.13, "nearly perpendicular to the bc plane": 2.13}, "birefringence_at_long_wavelengths": 0.012, "birefringence_at_589_nm": 0.012, "abbe_number": 16, "onset_of_direct_absorption_at_1_per_μm_eV": 3.41, "onset_above_band_gap_eV": 0.19, "onset_of_direct_absorption_at_10_per_μm_eV": 3.64, "direct_absorption_at_589_nm_per_μm": 0, "efficiency_of_an_ideal_solar_cell_0.5_μm_thick_by_direct_absorption_percent": 1.6}, "ground_state": {"method": "r²SCAN", "program": "dft", "energy_above_hull_meV_per_atom": 16, "magnetic_order": "none"}, "notes_on_the_results": {"notes": ["Every transition is moved up by 0.91 eV, which makes the least direct gap 3.35 eV, as in HSE06. The band gap in HSE06 is 3.23 eV, and without phonons nothing is absorbed between the two.", "The transition across r²SCAN's least direct gap, at Γ, is forbidden or nearly so: its Kane energy 2|p|²/m is under 0.01 eV. The first transition at that point whose mean Kane energy is 1 eV or more lies 0.08 eV higher.", "Some polarisation reaches 1 per μm at 3.39 eV, and at 3.52 eV all of them do, a spread of 0.13 eV. The first polarisation lies nearly perpendicular to the ab plane and the last at 6° from a, 89° apart.", "Up to 10 eV, the mean ε₂, smoothed, has peaks of 4.3 at 4.5 eV, 5.2 at 8.4 eV and 5.8 at 9.4 eV."]}, "run_times": {"this_property": ["HSE06 single point with band energies (20 atoms, 40 k-points, bands at 5 k-points): 32 s on 16 vCPUs (AMD EPYC).", "r²SCAN single point with independent-particle optics, 2 runs (20 atoms, 72 k-points): 26 s (1 k-point for the optics, 48 empty bands) and 7.4 min (74 empty bands) on 4 vCPUs (AMD EPYC).", "Together these used 40 vCPU-minutes."]}}